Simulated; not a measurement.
{"formula": "KTl4F5", "space_group": "I4/m", "property": "orbital make-up of the electronic states", "method": {"name": "r²SCAN, with Löwdin's projections of the states", "program": "our DFT code", "known_error": "In our tests on 61 crystals, our DFT code and VASP agreed within 0.05 eV on a centre and 1 point on a share nine times in ten, but another choice of orbitals often changes a share by 10 to 60% of itself, and typically moves a centre by 0.1 eV, or by 0.3 for an early metal's d and 0.7 for a metal's p."}, "notes": ["Our DFT code projects the states on free atoms' orbitals, made orthogonal by Löwdin's method, and our own script averages over energy, so counts and shares are approximate.", "A shell's centre is the mean energy of the middle 80% of its filled states, over all its element's atoms, and its marks are the means around their 10% and 90% points. Its count includes its share of the bonds, so a formally empty shell has one too.", "What a shell has below the lowest energy that is counted, as in the 2s bands of N, O and F, is left out, so its count can be short.", "Energies are from the valence-band top, and states are counted down to −12 eV, or −17 for K 3p and Tl 6s. A shell may have gaps between its marks, so its centre is a mean and needn't be a level. Weight in a distant band can pull a mark far out, and the centre too.", "The shares of the highest filled and the lowest empty state are means over any states that are degenerate with them. Those within 0.3 eV can differ, since a flatter band nearby can outweigh that state.", "The rest of the states lies in shells that aren't named, such as most elements' outer s, or in no orbital, as between the atoms. Most metals' empty p shells aren't projected on, so their neighbours' counts and shares take in part of that weight.", "These states are calculated without spin–orbit coupling, which would split Tl 6p.", "The remaining notes are on the crystal's structure and ground state.", "Without spin–orbit coupling, the gap in r²SCAN of a halide of Tl or Pb is typically about 10% too narrow.", "With spin–orbit coupling a gap in r²SCAN is usually too narrow, so it needn't be nearer the real one than the gap without."], "structure": {"cell": {"a": 9.09, "c": 5.169}, "sites": [["K", "2a", 0, 0, 0], ["Tl", "8h", 0.2038, 0.4114, 0], ["F", "2b", 0, 0, 0.5], ["F", "8h", 0.1456, 0.7548, 0]], "relaxed_in": "r²SCAN", "starting_structure": "a calculated one from the Alexandria database"}, "values": {"filled_shells": {"K 3p": {"electrons_per_atom": 6.0, "centre_eV": -10.83, "lower_mark_eV": -10.9, "upper_mark_eV": -10.8}, "Tl 6s": {"electrons_per_atom": 1.7, "centre_eV": -2.63, "lower_mark_eV": -4.7, "upper_mark_eV": -0.2}, "Tl 6p": {"electrons_per_atom": 0.6, "centre_eV": -2.69, "lower_mark_eV": -4.8, "upper_mark_eV": -0.6}, "F 2p": {"electrons_per_atom": 5.7, "centre_eV": -2.29, "lower_mark_eV": -3.8, "upper_mark_eV": -1.0}}, "shares_within_0.3_eV_of_the_valence_band_top_percent": {"Tl 6s": 48, "F 2p": 47, "Tl 6p": 5, "the rest": 1}, "shares_within_0.3_eV_of_the_conduction_band_bottom_percent": {"Tl 6p": 83, "F 2p": 5, "Tl 6s": 4, "the rest": 8}, "shares_of_the_highest_filled_state_percent": {"Tl 6s": 50, "F 2p": 46, "Tl 6p": 3, "the rest": 1}, "shares_of_the_lowest_empty_state_percent": {"Tl 6p": 85, "F 2p": 5, "Tl 6s": 2, "the rest": 8}}, "ground_state": {"method": "r²SCAN", "program": "our DFT code", "energy_above_hull_meV_per_atom": 37, "magnetic_order": "none"}, "notes_on_the_results": {"notes": ["The highest energy at which K 3p holds most of the states is −10.75 eV, and the next band begins 1.25 eV above that."]}, "run_times": {"this_property": ["Our DFT code, r²SCAN single point with density of states (10 atoms, 6×6×6 k-mesh, 13×13×13 k-mesh for the density of states): 31 s on 16 vCPUs (Intel Xeon)."]}}